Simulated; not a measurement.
{"formula": "Ba2PdIn", "space_group": "R3m", "property": "one free layer's structure and bands, and the energy to peel it off the crystal", "method": {"name": "r²SCAN+rVV10", "program": "dft", "known_error": "Layers with moments or a Hubbard U are all but untested against measurement, and in our tests of r²SCAN+rVV10 on others its exfoliation energies lay within the wide scatter of measurements for three crystals and 35% under the one measurement for a fourth, and of gapless layers only graphene has been compared, whose work function it put 0.3 eV too low."}, "notes": ["The layer's values leave out spin–orbit coupling.", "The free layer keeps the order of spins that it has within the crystal, and no other was tried.", "r²SCAN can give a metal moments that the real one lacks, so the layer's may be false, and so may the bands that it has with them.", "The layer was relaxed with about 14 Å of vacuum between its images, keeping its symmetry, and wasn't tested for distortions or unstable vibrations. Its cell is converged to about 0.3% by its stress, with any steps made between relaxations in fixed cells.", "The space group and the ground state are the bulk crystal's, as are the sizes of the errors in the later notes, though their warnings about the method hold for the layer too.", "The remaining notes are on the crystal's structure and ground state.", "r²SCAN+rVV10 can give a metal moments that are too large, or that the real one lacks, and can choose the wrong order."], "caution": "Some of these results are doubtful; see the notes after them.", "structure": {"free_layer": {"layer_group_in_its_standard_setting": "p-6m2", "cell": {"a": 4.791, "b": 4.791, "gamma": 120.0}, "columns": ["element", "x", "y", "height_Å"], "atoms": [["Ba", 0.0, 0.0, -2.071], ["Ba", 0.0, 0.0, 2.071], ["Pd", 0.3333, 0.6667, 0.0], ["In", 0.6667, 0.3333, 0.0]], "relaxed_in": "r²SCAN+rVV10"}, "bulk_crystal": {"cell": {"a": 4.765, "c": 24.794}, "sites": [["Ba", "3a", 0, 0, 0], ["Ba", "3a", 0, 0, 0.1721], ["Pd", "3a", 0, 0, 0.4174], ["In", "3a", 0, 0, 0.7531]], "relaxed_in": "r²SCAN+rVV10", "starting_structure": "a guess, made by putting other elements into a known structure and scaling its cell"}}, "values": {"exfoliation_energy_meV_per_Å2": 28.1, "exfoliation_energy_meV_per_atom": 138, "layer_band_gap_eV": 0.0, "layer_states_at_fermi_level_per_eV_per_atom": 0.84, "layer_work_function_eV": 2.58, "layer_magnetic_order": "ferromagnetic", "layer_net_moment_μB_per_formula_unit": 0.43, "layer_thickness_between_outermost_nuclei_Å": 4.14, "layer_strain_when_freed_percent": 0.6, "layer_spacing_in_the_crystal_Å": 8.26, "shortest_contact_between_layers_Å": 4.85}, "ground_state": {"method": "r²SCAN+rVV10", "program": "dft", "energy_above_hull_meV_per_atom": 78, "magnetic_order": "ferromagnetic", "kind_of_order_is_decided_in_this_method": false}, "notes_on_the_results": {"notes": ["Those differ slightly, which adds to the error of any difference between the runs, and can by itself fail a check.", "The shortest contact between the crystal's layers is Ba–Ba, which may be partly a chemical bond, unlike those in the van der Waals crystals of our tests.", "The remaining notes are on the crystal's structure and ground state.", "The magnetic order is undecided, since a rougher run with opposed spins, which are slight within the atomic spheres, ended near or below parallel spins and wasn't followed up."]}, "run_times": {"this_property": ["r²SCAN+rVV10 single point, 4 runs (4 atoms, 1,152 k-points, spin-polarised): 41 s to 1.8 min each on 16 vCPUs (AMD EPYC), summing to 4.6 min.", "r²SCAN+rVV10 single point, 2 runs (4 atoms, 144 k-points, spin-polarised, cell with vacuum): 72 to 81 s each on 4 vCPUs (AMD EPYC).", "r²SCAN+rVV10 relaxation in a fixed cell, 3 runs (4 atoms, 144 k-points, spin-polarised, cell with vacuum): from 52 s (3 steps) to 73 s (4 steps) on 16 vCPUs (AMD EPYC), summing to 3.1 min.", "r²SCAN+rVV10 single point with band energies (4 atoms, 144 k-points, bands at 78 k-points, spin-polarised, cell with vacuum): 43 s on 16 vCPUs (AMD EPYC).", "Together these used 2.4 vCPU-hours."]}}